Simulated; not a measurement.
{"formula": "Sr6MgAg2", "space_group": "Immm", "property": "orbital make-up of the electronic states", "method": {"name": "r²SCAN, with Löwdin's projections of the states", "program": "our DFT code", "known_error": "In our tests on 61 crystals, our DFT code and VASP agreed within 0.05 eV on a centre and 1 point on a share nine times in ten, but another choice of orbitals often changes a share by 10 to 60% of itself, and typically moves a centre by 0.1 eV, or by 0.3 for an early metal's d and 0.7 for a metal's p."}, "notes": ["Our DFT code projects the states on free atoms' orbitals, made orthogonal by Löwdin's method, and our own script averages over energy, so counts and shares are approximate.", "A shell's centre is the mean energy of the middle 80% of its filled states, over all its element's atoms, and its marks are the means around their 10% and 90% points. Its count includes its share of the bonds, so a formally empty shell has one too.", "Energies are from the Fermi level, and states are counted down to −12 eV. A shell may have gaps between its marks, so its centre is a mean and needn't be a level. Weight in a distant band can pull a mark far out, and the centre too.", "Densities of states are of both spins, and are converged to about 5%, except beside narrow peaks and in dips. Those at the Fermi level are averaged over about 0.1 eV, so beside a steep edge they take in its tail.", "The rest of the states lies in shells that aren't named, such as most elements' outer s, or in no orbital, as between the atoms. Most metals' empty p shells aren't projected on, so their neighbours' counts and shares take in part of that weight.", "The empty d shell of Sr is projected on for the shares, and not for the counts.", "The d shell of Sr is wide enough to take in part of the neighbours' states, so its weight at the Fermi level can be too high.", "The remaining notes are on the crystal's structure and ground state.", "r²SCAN can give a metal moments that are too large, or that the real one lacks, and can choose the wrong order."], "values": {"filled_shells": {"Ag 4d": {"electrons_per_atom": 9.9, "centre_eV": -4.99, "lower_mark_eV": -5.3, "upper_mark_eV": -4.7}}, "states_at_the_fermi_level_per_eV_per_atom": 0.85, "mean_states_per_eV_per_atom_in_ranges_from_the_fermi_level": {"−1.5 to 0 eV": 0.57, "−0.3 to 0 eV": 0.8, "0 to 0.3 eV": 0.9, "0 to 1.5 eV": 1.02}, "shares_at_the_fermi_level_percent": {"Sr 4d": 68, "Ag 4d": 1, "the rest": 32}, "states_at_the_fermi_level_per_eV_per_atom_of_its_element": {"Sr 4d": 0.87, "Ag 4d": 0.023}}, "structure": {"cell": {"a": 10.729, "b": 11.132, "c": 12.103}, "sites": [["Sr", "8l", 0, 0.1905, 0.244], ["Sr", "8m", 0.3142, 0, 0.3362], ["Sr", "8n", 0.2886, 0.1795, 0], ["Mg", "2a", 0, 0, 0], ["Mg", "2c", 0.5, 0.5, 0], ["Ag", "4g", 0, 0.3116, 0], ["Ag", "4j", 0.5, 0, 0.1213]], "relaxed_in": "r²SCAN", "starting_structure": "a calculated one from the Alexandria database"}, "ground_state": {"method": "r²SCAN", "program": "our DFT code", "energy_above_hull_meV_per_atom": 17, "magnetic_order": "ferromagnetic"}, "notes_on_the_results": {"notes": ["Within 1.5 eV of the Fermi level the density of states, per eV and atom and averaged over about 0.1 eV, is highest (1.31) at +0.75 eV. Within 1.5 eV of the Fermi level it is lowest (0.37) at −1.25 eV."]}, "run_times": {"this_property": ["Our DFT code, r²SCAN single point with density of states, 2 runs (18 atoms, 5×5×5 k-mesh, 9×9×9 k-mesh for the density of states, spin-polarised): 21 to 25 min each on 16 vCPUs (Intel Xeon).", "Of these, the runs added for the analysis of the shells (methods run: r²SCAN) used 5.5 vCPU-hours.", "Of these, the runs added for the analysis of the Fermi level (methods run: r²SCAN) used 6.6 vCPU-hours.", "A calculation may also rest on runs that weren't added for it."]}}